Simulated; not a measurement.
{"formula": "Rb2IrF6", "space_group": "P-3m1", "property": "refractive index and optical absorption", "method": {"name": "r²SCAN by independent particles, moved to HSE06's gap, without excitons, local fields, phonons or spin–orbit coupling", "program": "dft", "known_error": "We have no test on magnets, and in our tests on 54 other crystals with direct gaps over 1.2 eV, it missed the refractive index measured below the gap by 3% on average."}, "notes": ["Spin–orbit coupling, which is left out, may change the gap and this spectrum.", "The onsets share the error of HSE06's gap. In our one test on a magnet of a 4d or 5d metal HSE06's gap was about 2 eV wider than the measured one, and in 44 magnetic insulators of 3d metals it missed by 0.7 eV on average.", "The remaining notes are on the crystal's structure and ground state.", "With spin–orbit coupling a gap in r²SCAN is usually too narrow, so it needn't be nearer the real one than the gap without.", "The magnetic orders were compared without spin–orbit coupling, which is strong on Ir, and can change which is lowest.", "r²SCAN can choose the wrong magnetic order, or give one to a crystal that really has none."], "caution": "Some of these results are doubtful; see the notes after them.", "values": {"refractive_index_at_long_wavelengths": 1.59, "electronic_permittivity": 2.52, "refractive_index_at_589_nm": 1.65, "refractive_index_at_589_nm_by_polarisation": {"across c": 1.68, "along c": 1.58}, "birefringence_at_long_wavelengths": 0.037, "birefringence_at_589_nm": 0.102, "abbe_number": null, "onset_of_direct_absorption_at_1_per_μm_eV": 2.21, "onset_above_band_gap_eV": 0.08, "onset_of_direct_absorption_at_10_per_μm_eV": 5.63, "direct_absorption_at_589_nm_per_μm": 0, "efficiency_of_an_ideal_solar_cell_0.5_μm_thick_by_direct_absorption_percent": 4.8}, "structure": {"cell": {"a": 5.952, "c": 4.767}, "sites": [["Rb", "2d", "1/3", "2/3", 0.2887], ["Ir", "1a", 0, 0, 0], ["F", "6i", 0.1581, 0.8419, 0.7756]], "relaxed_in": "r²SCAN", "starting_structure": "a measured one from the Crystallography Open Database"}, "ground_state": {"method": "r²SCAN", "program": "dft", "energy_above_hull_meV_per_atom": 0, "magnetic_order": "antiferromagnetic"}, "notes_on_the_results": {"notes": ["Every transition is moved up by 1.59 eV, which makes the least direct gap 2.21 eV, as in HSE06. The band gap in HSE06 is 2.14 eV, and without phonons nothing is absorbed between the two.", "The transition across r²SCAN's least direct gap is forbidden or nearly so: its Kane energy 2|p|²/m is under 0.01 eV. No transition at that point up to 3.0 eV higher has a mean Kane energy of 1 eV.", "Some polarisation reaches 1 per μm at 2.21 eV, and each has done so by 3.29 eV. But they don't all reach it at once until 5.49 eV. By axis, it is first reached at 2.21 eV across c and 3.29 eV along c.", "Up to 9 eV, the mean ε₂, smoothed, has peaks of 0.11 at 3.3 eV, 2.0 at 5.8 eV and 0.17 at 7.0 eV.", "The mean index doesn't rise from 656 nm to 486, where it is 1.62 and 1.58, so it has no Abbe number.", "Sunlight (AM1.5G) offers 11.8 mA/cm² above the band gap of 2.14 eV, of which a film 500 nm thick on a mirror, with no reflection at its front, absorbs 2.9 by direct transitions. With only the radiative loss of a perfect absorber with that gap, a film's efficiency would be 4.8%. That is as uncertain as the absorption near the edge.", "The shift exceeds the gap that it corrects, so the strength of the absorption near the edge is uncertain. Where that absorption is strong, the index is uncertain too, even at long wavelengths. In a magnet one shift for all transitions is crude, and those within an ion's own shell, which colour many such crystals, are missing. If p, d or f levels of Ir form a band edge, spin–orbit coupling mixes them, which can brighten a weak or forbidden transition, though not one that parity forbids, and can shrink the spread between polarisations.", "The remaining notes are on the crystal's structure and ground state.", "Learned potentials relaxed some other structures of this formula and put them higher, and DFT didn't calculate them, so one may still be lower.", "Without a U, the gap in r²SCAN of a compound with moments on an open d shell can be several times too narrow.", "Spin–orbit coupling takes the ground state's largest spin moment from 0.52 to 0.27 μB."]}, "run_times": {"this_property": ["HSE06 single point with band energies (18 atoms, 36 k-points, bands at 3 k-points, spin-polarised): 40 s on 16 vCPUs (AMD EPYC).", "r²SCAN single point with independent-particle optics, 2 runs (18 atoms, 192 k-points, spin-polarised): 15 s (1 k-point for the optics, 35 empty bands) and 6.2 min (70 empty bands) on 16 vCPUs (AMD EPYC).", "Together these used 1.9 vCPU-hours."]}}